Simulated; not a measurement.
{"material": "amorphous Hf₀.₅Mg₀.₅O₁.₂₉N₀.₁₄ on GaN", "family": "amorphous insulators on GaN and silicon carbide", "design": {"channel": "GaN", "host": "Mg", "guest": "Hf", "share": 0.5, "nitrogen": 0.1}, "what": "one cell of amorphous Hf₀.₅Mg₀.₅O₁.₂₉N₀.₁₄", "formula": "Hf23Mg23N6O60", "method": "Quenched from the melt with the learned potential PET-MAD, which also gave the vibrations, and relaxed with its cell in r²SCAN (our DFT code). The gap with vibrations is from one snapshot, so its difference from the gap at rest is noisy. A gap is at Γ. It passes over one filled level for every 20 anions, and up to as many empty ones that are spread over fewer than ten atoms. The optical permittivity is from r²SCAN in VASP.", "check_against_measurements": {"summary": "Barriers for holes were compared with 18 photoemission values from three groups, mostly of simple oxides on GaN. A change of insulator within one group's values was 0.63 eV off, against 1.03 eV for predicting no change, but among the metal oxides alone it was hardly better than predicting no change. Barriers for electrons failed the same check (1.6 eV off, no better than no change), and oxynitrides, the interface's own dipole and the other properties are unchecked.", "properties": {"barrier for holes": {"bar": "missed, with an error in a change of 0.63 eV, where 0.5 was allowed and predicting no change gives 1.03", "least_change_taken_as_resolved": "0.65 eV"}}, "failed": {"barrier for electrons": "an error in a change of 1.63 eV, against a bar of 0.50 and 1.60 for predicting no change"}}, "known_limit": "Against 12 measured cases on GaN and SiC, ten of this method's conduction edges were within about 0.8 eV, as often high as low. MgO's was about 3 eV too low, and that of an oxide of Al and Ti 1.5 eV too high. So a change in the barrier for electrons between insulators was no better than predicting none.", "caveats": ["By our own rule, a cell is partly crystallised if its cations' strongest Bragg peak is over half a perfect crystal's. Glassy ones have 0.15 to 0.4 of it, and some lie between.", "The hybrid's gaps of these glasses can miss those of real films by about 2 eV either way. Silica's is 9.9 eV against a measured 8.9 (Afanas'ev and Stesmans, 2000), and MgO's barriers on GaN are 2.3 eV for holes and 0.1 for electrons, against a measured 1.2 and 2.8 (Supardan and colleagues, 2019)."], "quench_ps": 14.4, "partly_crystallised": false, "density_g_cm3": 7.174, "optical_permittivity_zz": 4.015, "gap_ev": {"r2scan": 3.915, "hse06": 4.776, "dielectric_dependent_pbe0": 5.506, "dielectric_dependent_pbe0_with_vibrations": 5.2}, "cations": {"Hf": {"anions_around": 6.304, "median_bond_angstrom": 2.121}, "Mg": {"anions_around": 5.174, "median_bond_angstrom": 2.052}}, "largest_force_left_ev_angstrom": 0.023, "structure_from_learned_potential": {"lattice_angstrom": [[11.007, 0.0, 0.0], [0.0, 11.007, 0.0], [0.0, 0.0, 11.007]], "sites_fractional": [["N", 0.9666, 0.3994, 0.1688], ["O", 0.8757, 0.8693, 0.2218], ["Mg", 0.9794, 0.5822, 0.7325], ["Mg", 0.8072, 0.2197, 0.8722], ["Hf", 0.0798, 0.9227, 0.85], ["O", 0.1161, 0.8139, 0.4918], ["O", 0.6724, 0.0875, 0.562], ["Hf", 0.125, 0.3634, 0.2757], ["Hf", 0.4187, 0.286, 0.2741], ["O", 0.0097, 0.5727, 0.9238], ["Hf", 0.646, 0.2628, 0.4826], ["O", 0.3815, 0.7185, 0.5906], ["Mg", 0.8174, 0.0678, 0.6722], ["Hf", 0.0856, 0.6126, 0.4603], ["Hf", 0.5919, 0.9988, 0.903], ["Hf", 0.3418, 0.8801, 0.0689], ["Mg", 0.5003, 0.0381, 0.5909], ["O", 0.7592, 0.5323, 0.3223], ["Hf", 0.5775, 0.3391, 0.0161], ["O", 0.1972, 0.7417, 0.1341], ["O", 0.9929, 0.6762, 0.3024], ["O", 0.6021, 0.3146, 0.2055], ["Mg", 0.0675, 0.8601, 0.1588], ["Mg", 0.2115, 0.469, 0.7177], ["O", 0.3829, 0.1102, 0.2174], ["O", 0.7969, 0.5534, 0.7053], ["O", 0.2553, 0.02, 0.4496], ["Hf", 0.8943, 0.0624, 0.3104], ["O", 0.2706, 0.5255, 0.0528], ["O", 0.7502, 0.0568, 0.8358], ["O", 0.5252, 0.4013, 0.4072], ["O", 0.9208, 0.6751, 0.5388], ["O", 0.2586, 0.6395, 0.3932], ["O", 0.4038, 0.3006, 0.0767], ["Mg", 0.8643, 0.3876, 0.3275], ["Mg", 0.9899, 0.2195, 0.1017], ["Mg", 0.6871, 0.156, 0.1881], ["O", 0.808, 0.6245, 0.0555], ["O", 0.6269, 0.159, 0.0108], ["O", 0.0312, 0.1885, 0.3028], ["O", 0.0627, 0.9632, 0.31], ["Hf", 0.5423, 0.7629, 0.6841], ["O", 0.2004, 0.9889, 0.115], ["O", 0.9623, 0.2849, 0.9402], ["N", 0.4989, 0.4048, 0.8591], ["Mg", 0.2727, 0.203, 0.5282], ["Mg", 0.831, 0.9427, 0.0583], ["Mg", 0.9669, 0.827, 0.3903], ["Mg", 0.8908, 0.7303, 0.9304], ["O", 0.299, 0.4408, 0.2681], ["Mg", 0.5431, 0.7712, 0.3252], ["O", 0.53, 0.8923, 0.0398], ["O", 0.2369, 0.8361, 0.9102], ["O", 0.5799, 0.5962, 0.5694], ["O", 0.1433, 0.0937, 0.8818], ["Hf", 0.9699, 0.3204, 0.5764], ["Hf", 0.4075, 0.5494, 0.9336], ["O", 0.518, 0.8968, 0.4678], ["Hf", 0.7092, 0.9222, 0.4668], ["O", 0.1677, 0.2286, 0.1296], ["N", 0.3379, 0.4079, 0.5945], ["Mg", 0.299, 0.8268, 0.4388], ["O", 0.2611, 0.302, 0.8407], ["O", 0.2002, 0.9185, 0.6917], ["O", 0.9734, 0.9795, 0.7044], ["O", 0.8552, 0.1036, 0.1298], ["O", 0.8747, 0.2304, 0.701], ["O", 0.984, 0.8729, 0.9998], ["O", 0.5441, 0.6655, 0.8424], ["O", 0.7328, 0.8387, 0.9468], ["Hf", 0.8188, 0.6853, 0.2348], ["Hf", 0.6112, 0.7191, 0.0216], ["Hf", 0.4242, 0.3089, 0.7184], ["Mg", 0.8926, 0.817, 0.6514], ["O", 0.0454, 0.4025, 0.7131], ["O", 0.7131, 0.818, 0.6327], ["Hf", 0.9043, 0.4532, 0.0065], ["Mg", 0.0762, 0.2438, 0.8054], ["O", 0.2758, 0.6027, 0.8231], ["Hf", 0.3177, 0.6201, 0.2066], ["O", 0.386, 0.8517, 0.2626], ["Hf", 0.1999, 0.0848, 0.2739], ["O", 0.6764, 0.009, 0.3028], ["O", 0.7985, 0.3962, 0.5091], ["O", 0.3908, 0.0522, 0.9452], ["Hf", 0.7601, 0.5843, 0.5247], ["Mg", 0.236, 0.7354, 0.7016], ["O", 0.4195, 0.7008, 0.0574], ["Hf", 0.0924, 0.9882, 0.5544], ["O", 0.7884, 0.2179, 0.3543], ["N", 0.504, 0.9305, 0.75], ["Mg", 0.6648, 0.4502, 0.7679], ["O", 0.5644, 0.5232, 0.0708], ["O", 0.6483, 0.7398, 0.1919], ["O", 0.7333, 0.7481, 0.4031], ["O", 0.1344, 0.6056, 0.6335], ["Mg", 0.5977, 0.4954, 0.2552], ["O", 0.5986, 0.3157, 0.6509], ["O", 0.7437, 0.3832, 0.9272], ["O", 0.4743, 0.6113, 0.3163], ["Hf", 0.2803, 0.1911, 0.9905], ["Mg", 0.3324, 0.0005, 0.7814], ["Hf", 0.4163, 0.5435, 0.4895], ["O", 0.2524, 0.2463, 0.3608], ["O", 0.0971, 0.181, 0.5807], ["O", 0.9897, 0.7594, 0.7851], ["Mg", 0.4813, 0.0116, 0.3252], ["O", 0.374, 0.1394, 0.6652], ["N", 0.0419, 0.4304, 0.4276], ["N", 0.892, 0.9701, 0.4843], ["O", 0.4944, 0.1713, 0.4199], ["Mg", 0.1675, 0.6532, 0.969]]}, "structure_after_r2scan": {"lattice_angstrom": [[11.041, -0.135, -0.164], [-0.135, 10.901, 0.066], [-0.164, 0.066, 10.982]], "sites_fractional": [["N", 0.9645, 0.401, 0.1632], ["O", 0.8668, 0.8727, 0.2169], ["Mg", 0.9844, 0.582, 0.7351], ["Mg", 0.8084, 0.2395, 0.8366], ["Hf", 0.0785, 0.9207, 0.8465], ["O", 0.1146, 0.8202, 0.4859], ["O", 0.6696, 0.086, 0.5623], ["Hf", 0.1375, 0.3833, 0.2562], ["Hf", 0.4305, 0.2955, 0.2845], ["O", 0.0141, 0.5694, 0.9176], ["Hf", 0.6589, 0.2645, 0.4918], ["O", 0.3828, 0.7065, 0.6069], ["Mg", 0.8143, 0.056, 0.6742], ["Hf", 0.0879, 0.6202, 0.4607], ["Hf", 0.5943, 0.9892, 0.9081], ["Hf", 0.3335, 0.8722, 0.0624], ["Mg", 0.5, 0.0385, 0.5964], ["O", 0.7684, 0.5335, 0.3175], ["Hf", 0.5888, 0.3332, 0.0166], ["O", 0.1952, 0.7477, 0.1323], ["O", 0.9996, 0.6863, 0.2914], ["O", 0.6048, 0.3112, 0.2063], ["Mg", 0.0617, 0.8535, 0.161], ["Mg", 0.2194, 0.4737, 0.7093], ["O", 0.378, 0.1208, 0.2118], ["O", 0.8054, 0.5519, 0.6973], ["O", 0.2674, 0.0212, 0.4413], ["Hf", 0.8999, 0.0684, 0.309], ["O", 0.2217, 0.5066, 0.1103], ["O", 0.7477, 0.0682, 0.8397], ["O", 0.5461, 0.4076, 0.411], ["O", 0.9209, 0.6774, 0.5253], ["O", 0.262, 0.6509, 0.402], ["O", 0.3978, 0.3154, 0.0822], ["Mg", 0.8699, 0.386, 0.3209], ["Mg", 0.9794, 0.2239, 0.0976], ["Mg", 0.6707, 0.1404, 0.1954], ["O", 0.8152, 0.6214, 0.0466], ["O", 0.6065, 0.1485, 0.0179], ["O", 0.0298, 0.1962, 0.3038], ["O", 0.0616, 0.9666, 0.3028], ["Hf", 0.5505, 0.7654, 0.6782], ["O", 0.2054, 0.9976, 0.1082], ["O", 0.9577, 0.2854, 0.9308], ["N", 0.497, 0.4041, 0.8665], ["Mg", 0.2838, 0.2127, 0.522], ["Mg", 0.8313, 0.9508, 0.0521], ["Mg", 0.9592, 0.828, 0.3873], ["Mg", 0.8732, 0.7395, 0.9206], ["O", 0.3337, 0.4566, 0.3019], ["Mg", 0.5575, 0.7945, 0.2959], ["O", 0.5161, 0.8692, 0.0348], ["O", 0.2283, 0.8204, 0.9022], ["O", 0.5881, 0.5973, 0.571], ["O", 0.1536, 0.0934, 0.8783], ["Hf", 0.9857, 0.3154, 0.5655], ["Hf", 0.3647, 0.4772, 0.9734], ["O", 0.5059, 0.892, 0.4813], ["Hf", 0.7039, 0.9242, 0.4636], ["O", 0.1584, 0.2319, 0.1272], ["N", 0.3443, 0.4061, 0.5944], ["Mg", 0.3094, 0.8261, 0.4634], ["O", 0.2666, 0.3141, 0.8765], ["O", 0.2041, 0.9165, 0.6897], ["O", 0.9786, 0.9819, 0.6987], ["O", 0.8434, 0.1079, 0.1331], ["O", 0.8695, 0.2253, 0.6702], ["O", 0.9803, 0.8794, 0.9959], ["O", 0.5879, 0.6578, 0.8249], ["O", 0.7203, 0.8439, 0.9531], ["Hf", 0.8217, 0.6846, 0.2222], ["Hf", 0.5861, 0.701, 0.0086], ["Hf", 0.4386, 0.3109, 0.7191], ["Mg", 0.896, 0.8164, 0.6384], ["O", 0.0579, 0.3946, 0.708], ["O", 0.7192, 0.8348, 0.633], ["Hf", 0.905, 0.4565, 0.0011], ["Mg", 0.0945, 0.2582, 0.8273], ["O", 0.2708, 0.5762, 0.8492], ["Hf", 0.3198, 0.6362, 0.2246], ["O", 0.3846, 0.8453, 0.2511], ["Hf", 0.1947, 0.0929, 0.2723], ["O", 0.6349, 0.9855, 0.2958], ["O", 0.809, 0.3942, 0.4997], ["O", 0.3893, 0.0373, 0.9498], ["Hf", 0.7621, 0.5789, 0.5158], ["Mg", 0.2509, 0.7294, 0.7311], ["O", 0.3967, 0.6722, 0.0481], ["Hf", 0.0979, 0.9896, 0.5533], ["O", 0.7817, 0.2049, 0.3562], ["N", 0.5022, 0.9265, 0.7545], ["Mg", 0.6536, 0.489, 0.7743], ["O", 0.5495, 0.5126, 0.074], ["O", 0.6472, 0.711, 0.1777], ["O", 0.7306, 0.752, 0.3968], ["O", 0.1365, 0.6154, 0.6388], ["Mg", 0.6, 0.5137, 0.254], ["O", 0.608, 0.3214, 0.6586], ["O", 0.7406, 0.3855, 0.9234], ["O", 0.4839, 0.6315, 0.3247], ["Hf", 0.2853, 0.1702, 0.0134], ["Mg", 0.333, 0.0045, 0.7822], ["Hf", 0.4234, 0.5438, 0.4855], ["O", 0.2532, 0.2561, 0.3514], ["O", 0.1093, 0.1796, 0.5656], ["O", 0.9784, 0.762, 0.7831], ["Mg", 0.4549, 0.0125, 0.3369], ["O", 0.377, 0.1421, 0.6702], ["N", 0.0532, 0.4369, 0.4175], ["N", 0.889, 0.9708, 0.4787], ["O", 0.4911, 0.177, 0.4276], ["Mg", 0.1655, 0.6448, 0.9821]]}, "run_times": ["r²SCAN and HSE06 on the channel's crystal in our DFT code (4 atoms): 11 s on 16 vCPUs (Intel Xeon).", "melt, quench and vibrations of the glass with PET-MAD, 6 runs (112 atoms): 1,973 to 2,738 s each on 4 vCPUs (AMD EPYC).", "r²SCAN relaxation of the glass in our DFT code, 6 runs (112 atoms): 167 to 360 s each on 16 vCPUs (AMD EPYC, Intel Xeon).", "levels of the glass in our DFT code, once with HSE06 and twice with dielectric-dependent PBE0, 6 runs (112 atoms): 385 to 897 s each on 16 vCPUs (AMD EPYC, Intel Xeon).", "melt and quench of the insulator on the channel with PET-MAD, 10 runs (293 atoms): 694 to 1,931 s each on 16 vCPUs (AMD EPYC, Intel Xeon).", "r²SCAN relaxation of the stack in our DFT code, 10 runs (383 atoms): 465 to 1,426 s each on 16 vCPUs (Intel Xeon)."]}